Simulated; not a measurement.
{"formula": "MnRhIr6", "space_group": "P4/mmm", "property": "magnetic moments under pressure", "method": {"name": "r²SCAN, from cells of slightly less and more volume with the shape and atoms relaxed, at 0 K", "program": "dft", "known_error": "In our tests of r²SCAN on three strongly magnetic metals, the net moment's fall with pressure was within 12% of the measured one in two of them, but three times too small in YFe₂, and in 29 crystals whose d ln m/d ln V was 1 or more, another meta-GGA found no magnetic order in half, and typically differed by a factor of two in the rest."}, "notes": ["The values leave out spin–orbit coupling.", "The remaining notes are on the crystal's structure and ground state.", "r²SCAN can give a metal moments that are too large, or that the real one lacks, and can choose the wrong order."], "values": {"log_moment_slope_with_log_volume": 1.51, "hydrostatic_bulk_modulus_GPa": 312}, "structure": {"cell": {"a": 3.826, "c": 7.654}, "sites": [["Mn", "1a", 0, 0, 0], ["Rh", "1b", 0, 0, 0.5], ["Ir", "1c", 0.5, 0.5, 0], ["Ir", "1d", 0.5, 0.5, 0.5], ["Ir", "4i", 0, 0.5, 0.2496]], "relaxed_in": "r²SCAN", "starting_structure": "a calculated one from the Alexandria database"}, "ground_state": {"method": "r²SCAN", "program": "dft", "energy_above_hull_meV_per_atom": 30, "magnetic_order": "antiferromagnetic"}, "notes_on_the_results": {"notes": ["With 2% less and more volume (steps of 0.02 in ln V), and the shape and atoms relaxed, in the same magnetic order, the pressure changes by +6.55 and −5.93 GPa, which is a bulk modulus of 312 GPa. Each 1% of volume changes a by 0.33% and c by 0.34%.", "The integral of the spin density's size, which is 0.58 μB per atom, changes by −3.15% when squeezed and by +2.90% when stretched, so d ln m/d ln V is 1.51."]}, "run_times": {"this_property": ["r²SCAN relaxation in a fixed cell, 5 runs (16 atoms, 392 k-points, spin-polarised): from 26 s (1 step) to 56 s (3 steps) on 16 vCPUs (AMD EPYC), summing to 3.0 min."]}}